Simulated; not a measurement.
{"formula": "BaMgZn3", "space_group": "P4_2/mmc", "property": "electric field gradients and quadrupole couplings", "method": {"name": "r²SCAN", "program": "dft", "known_error": "In our tests on 74 crystals, 83 quadrupole couplings of various elements lay typically 10% from the measured ones, and within 25% four times in five, though small ones can be far off."}, "notes": ["The gradients are for atoms at rest. Vzz is the tensor's principal value of largest size. A coupling is the size of eQVzz/h, for the isotope's tabulated quadrupole moment Q (Stone, IAEA, INDC(NDS)-0833, 2021). A site's number counts its element's sites in the structure's order."], "caution": "Some of these results are doubtful; see the notes after them.", "values": {"sites": {"Ba": {"Vzz_1e21_V_per_m2": 2.91, "asymmetry": 0.0, "isotope": "137Ba", "quadrupole_coupling_size_MHz": 16.6, "highest_NQR_line_MHz": 8.3}, "Mg": {"Vzz_1e21_V_per_m2": 1.76, "asymmetry": 1.0, "isotope": "25Mg", "quadrupole_coupling_size_MHz": 8.45, "highest_NQR_line_MHz": 2.24}, "Zn1": {"Vzz_1e21_V_per_m2": -4.65, "asymmetry": 0.69, "Vzz_axis": "at right angles to c", "isotope": "67Zn", "quadrupole_coupling_size_MHz": 13.7, "highest_NQR_line_MHz": 3.83}, "Zn2": {"Vzz_1e21_V_per_m2": 0.55, "asymmetry": 0.42, "Vzz_axis": "at right angles to c", "isotope": "67Zn", "quadrupole_coupling_size_MHz": 1.64, "highest_NQR_line_MHz": 0.476}}}, "structure": {"cell": {"a": 4.56, "c": 11.427}, "sites": [["Ba", "2e", 0, 0, 0.25], ["Mg", "2c", 0, 0.5, 0], ["Zn", "2d", 0, 0.5, 0.5], ["Zn", "4h", 0.5, 0.5, 0.1289]], "relaxed_in": "r²SCAN", "starting_structure": "a calculated one from the Alexandria database"}, "ground_state": {"method": "r²SCAN", "program": "dft", "energy_above_hull_meV_per_atom": 64, "magnetic_order": "none"}, "notes_on_the_results": {"notes": ["At Zn2, a coarser mesh of k-points changes the gradient by 5%.", "At Ba and Mg, a coarser mesh of k-points may change the gradient by up to a quarter, or by 0.04 × 10²¹ V/m² where it is small.", "Where the asymmetry is near 1, Vzz's sign and axis say little."]}, "run_times": {"this_property": ["r²SCAN single point with electric field gradients, 2 runs (10 atoms): 11 s (784 k-points) and 19 s (1,620 k-points) on 16 vCPUs (AMD EPYC)."]}}